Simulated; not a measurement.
{"formula": "CsRbSe5", "space_group": "Cm", "property": "refractive index and optical absorption", "method": {"name": "r²SCAN+rVV10 by independent particles, moved to HSE06's gap, without excitons, local fields, phonons or spin–orbit coupling", "program": "dft", "known_error": "In our tests on 54 crystals with direct gaps over 1.2 eV, it missed the refractive index measured below the gap by 3% on average, while Abbe numbers were about a quarter too high, and absorption near the edge was often only half the measured."}, "notes": ["The onsets share the error of HSE06's gap. In our tests on 150 semiconductors to which it gave 1 to 4 eV, HSE06 missed the measured gap by 0.3 eV on average, and was up to about 1 eV too narrow in ionic ones.", "Coordinates of k are in the reciprocal axes of the conventional cell.", "The remaining notes are on the crystal's structure and ground state.", "The gap in r²SCAN+rVV10 is typically 20 to 30% too narrow, by our tests."], "caution": "Some of these results are doubtful; see the notes after them.", "values": {"refractive_index_at_long_wavelengths": 2.82, "electronic_permittivity": 7.95, "refractive_index_at_589_nm": 3.79, "refractive_index_at_589_nm_by_polarisation": {"nearly perpendicular to the bc plane": 2.96, "along b": 4.15, "at 7° from c": 4.19}, "birefringence_at_long_wavelengths": 0.642, "birefringence_at_589_nm": 1.227, "abbe_number": null, "onset_of_direct_absorption_at_1_per_μm_eV": 1.74, "onset_above_band_gap_eV": 0.12, "onset_of_direct_absorption_at_10_per_μm_eV": 2.03, "direct_absorption_at_589_nm_per_μm": 13, "efficiency_of_an_ideal_solar_cell_0.5_μm_thick_by_direct_absorption_percent": 25.6}, "structure": {"cell": {"a": 11.301, "b": 8.588, "c": 5.172, "beta": 116.88}, "sites": [["Cs", "2a", 0, 0, 0], ["Rb", "2a", 0.3642, 0, 0.7259], ["Se", "2a", 0.6806, 0, 0.367], ["Se", "4b", 0.1037, 0.2788, 0.6216], ["Se", "4b", 0.2623, 0.2754, 0.1132]], "relaxed_in": "r²SCAN+rVV10", "starting_structure": "a calculated one from the Open Quantum Materials Database"}, "ground_state": {"method": "r²SCAN+rVV10", "program": "dft", "energy_above_hull_meV_per_atom": 13, "magnetic_order": "none"}, "notes_on_the_results": {"notes": ["Every transition is moved up by 0.50 eV, which makes the least direct gap 1.72 eV, as in HSE06. The band gap in HSE06 is 1.63 eV, and without phonons nothing is absorbed between the two.", "The transition across r²SCAN+rVV10's least direct gap, at the zone-boundary point k = (1, 0, −0.5), is allowed: its Kane energy 2|p|²/m is 1.20 eV, as a mean over polarisations.", "Some polarisation reaches 1 per μm at 1.72 eV, and at 1.98 eV all of them do, a spread of 0.27 eV. The first polarisation lies at 8° from a and the last nearly perpendicular to the ab plane, 80° apart.", "Up to 9 eV, the mean ε₂, smoothed by 0.1 eV, has peaks of 15 at 2.7 eV, 6.3 at 4.9 eV and 4.6 at 7.2 eV.", "Light of 589 nm lies above the direct gap, so the index there is the real part of a complex one, which we haven't tested and which can change fast with the wavelength. The mean index rises by 0.0928 from 656 to 486 nm, for an Abbe number of 30.0, which doesn't count, since the crystal absorbs at or near those wavelengths.", "Sunlight (AM1.5G) offers 24.7 mA/cm² above the band gap of 1.63 eV, of which a film 500 nm thick on a mirror, with no reflection at its front, absorbs 21.0 by direct transitions. With only the radiative loss of a perfect absorber with that gap, a film's efficiency would be 25.6%."]}, "run_times": {"this_property": ["HSE06 single point with band energies (7 atoms, 90 k-points, bands at 6 k-points): 63 s on 16 vCPUs (Intel Xeon).", "r²SCAN+rVV10 single point with independent-particle optics (7 atoms, 90 k-points, 89 bands, k·p interpolation between the k-points): 38 s on 4 vCPUs (AMD EPYC).", "r²SCAN+rVV10 single point with independent-particle optics (7 atoms, 90 k-points, 1 k-point for the optics, 12 empty bands): 26 s on 4 vCPUs (AMD EPYC).", "Together these used 21 vCPU-minutes."]}}